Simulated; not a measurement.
{"material": "amorphous Sc₂O₃ on InGaAs₂", "family": "amorphous insulators on silicon, germanium and other cubic channels", "design": {"channel": "InGaAs2", "host": "Sc", "guest": null, "share": 0.5, "nitrogen": 0}, "what": "one periodic stack of amorphous Sc₂O₃ and InGaAs₂(001), with two interfaces", "formula": "Ga24In24Sc58As40O99", "method": "A stack is periodic, with two abrupt interfaces on InGaAs₂(001), and has no native oxide, interlayer, hydrogen or fixed charge. Both of the channel's faces end in Ga and In. The insulator has just enough extra anions to take the electrons of the faces' cut bonds. The channel is an unstrained, ordered cell of eight atoms, and not a random alloy. The insulator was melted and quenched between the faces by the learned potential PET-MAD, with every mass set to 25 u, under restraints that keep the channel whole, its back bonds free of anions, the anions apart and the film unpolarised. Then r²SCAN relaxed it for up to about eight steps at one k-point, with the channel's inner planes held, and lined up the two sides by the potentials at their atoms. The insulator's edges are medians over 6 cells of the glass alone, which PET-MAD quenched and r²SCAN relaxed. They are from PBE0 with 1/ε∞ of exact exchange, in one snapshot of PET-MAD's zero-point and 300 K vibrations. The channel's edges are HSE06's at r²SCAN's lattice, with the valence edge raised as spin–orbit coupling raises r²SCAN's. The code is our DFT code, but for the channel's lattice and spin–orbit shift and the glass's ε∞, which are VASP's.", "check_against_measurements": {"summary": "This method failed its check, against internal photoemission from one group on 12 channels and photoemission from seven groups on silicon. Between channels, a change in the insulator's conduction edge over the channel's valence edge was 0.68 eV off (root mean square), where 0.5 was allowed and predicting no change gives 0.70. A change of insulator was 0.69 eV off for electrons, against 0.64, and 0.87 for holes, against 0.92. Without silica, both were about twice as far off as predicting no change. Against internal photoemission, the conduction edges of insulators other than silica lay 0.5 eV too low on silicon, on average, and 0.5 eV too high on germanium. Barriers for holes were 0.7 eV too high on average, and Al₂O₃'s and HfO₂'s on silicon 0.9 to 2.3 eV too high. Nine of the alloy channels weren't compared, SiGe among them. The channel's gap, which the barrier for electrons subtracts, is unchecked, as are the density, the permittivity and the bonds.", "properties": {}}, "caveats": ["The potential feels no long-range field, and it sets where the ions near the interface end up, and so the interface's dipole. Melting eight pairs again in r²SCAN moved their mean barriers by up to 0.7 eV, and the standard errors leave that out.", "A stack has a gap if r²SCAN gives it over 0.3 eV at its one k-point. The others are averaged in, and the mean is unsound if they are the majority.", "By our own rule, a cell is partly crystallised if its cations' strongest Bragg peak is over half a perfect crystal's. Glassy ones have 0.15 to 0.4 of it, and some lie between.", "The hybrid's gaps of these glasses can miss those of real films by about 2 eV either way. Silica's is 9.9 eV against a measured 8.9 (Afanas'ev and Stesmans, 2000)."], "this_stack": {"electron_barrier_ev": 2.624, "hole_barrier_ev": 2.632, "r2scan_gap_at_one_k_point_ev": 1.354}, "mean_of_all_stacks": {"electron_barrier_ev": 2.674, "hole_barrier_ev": 2.582, "percent_with_a_gap": 100.0}, "partly_crystallised": false, "strongest_bragg_peak_of_the_cations": 0.191, "mean_atom_of_the_channel_faces": {"bonds_to_insulator_anions": 2.188, "bonds_to_insulator_cations": 0.25, "bonds_along_the_face": 0.0, "share_with_under_four_bonds": 0.0}, "largest_force_left_ev_angstrom": 0.382, "quench_ps": 13.8, "structure_from_learned_potential": {"lattice_angstrom": [[11.782, 0.0, 0.0], [0.0, 11.782, 0.0], [0.0, 0.0, 32.048]], "sites_fractional": [["Ga", 0.0144, 0.0264, 0.4666], ["In", 0.2181, 0.2346, 0.4651], ["Ga", 0.0051, 0.5019, 0.45], ["In", 0.2171, 0.7233, 0.4563], ["Ga", 0.4984, 0.0396, 0.4598], ["In", 0.7349, 0.2312, 0.4657], ["Ga", 0.5232, 0.5215, 0.4722], ["In", 0.7179, 0.7349, 0.4582], ["As", 0.1157, 0.3662, 0.4096], ["As", 0.3732, 0.1414, 0.4137], ["As", 0.1002, 0.8754, 0.416], ["As", 0.3911, 0.6246, 0.4202], ["As", 0.616, 0.3803, 0.4211], ["As", 0.8884, 0.1341, 0.4164], ["As", 0.6052, 0.8882, 0.4175], ["As", 0.8762, 0.6313, 0.4141], ["Ga", 0.9964, 0.2476, 0.3658], ["In", 0.2452, 0.9964, 0.3699], ["Ga", 0.9981, 0.7543, 0.3671], ["In", 0.2572, 0.5008, 0.3695], ["Ga", 0.5005, 0.2577, 0.3694], ["In", 0.7545, 0.0036, 0.3698], ["Ga", 0.4977, 0.7503, 0.3696], ["In", 0.7447, 0.4948, 0.3687], ["As", 0.1151, 0.125, 0.3217], ["As", 0.385, 0.375, 0.3217], ["As", 0.1151, 0.625, 0.3217], ["As", 0.385, 0.875, 0.3217], ["As", 0.6151, 0.125, 0.3217], ["As", 0.885, 0.375, 0.3217], ["As", 0.6151, 0.625, 0.3217], ["As", 0.885, 0.875, 0.3217], ["Ga", 0.0, 0.0, 0.2757], ["In", 0.25, 0.25, 0.2757], ["Ga", 0.0, 0.5, 0.2757], ["In", 0.25, 0.75, 0.2757], ["Ga", 0.5, 0.0, 0.2757], ["In", 0.75, 0.25, 0.2757], ["Ga", 0.5, 0.5, 0.2757], ["In", 0.75, 0.75, 0.2757], ["As", 0.1151, 0.375, 0.2298], ["As", 0.385, 0.125, 0.2298], ["As", 0.1151, 0.875, 0.2298], ["As", 0.385, 0.625, 0.2298], ["As", 0.6151, 0.375, 0.2298], ["As", 0.885, 0.125, 0.2298], ["As", 0.6151, 0.875, 0.2298], ["As", 0.885, 0.625, 0.2298], ["Ga", 0.0, 0.25, 0.1838], ["In", 0.25, 0.0, 0.1838], ["Ga", 0.0, 0.75, 0.1838], ["In", 0.25, 0.5, 0.1838], ["Ga", 0.5, 0.25, 0.1838], ["In", 0.75, 0.0, 0.1838], ["Ga", 0.5, 0.75, 0.1838], ["In", 0.75, 0.5, 0.1838], ["As", 0.1151, 0.125, 0.1379], ["As", 0.385, 0.375, 0.1379], ["As", 0.1151, 0.625, 0.1379], ["As", 0.385, 0.875, 0.1379], ["As", 0.6151, 0.125, 0.1379], ["As", 0.885, 0.375, 0.1379], ["As", 0.6151, 0.625, 0.1379], ["As", 0.885, 0.875, 0.1379], ["Ga", 0.0053, 0.9957, 0.0917], ["In", 0.2541, 0.2479, 0.0905], ["Ga", 0.0071, 0.499, 0.0906], ["In", 0.252, 0.7485, 0.0865], ["Ga", 0.495, 0.0036, 0.0933], ["In", 0.7494, 0.2529, 0.0903], ["Ga", 0.501, 0.5013, 0.0904], ["In", 0.7592, 0.7433, 0.0921], ["As", 0.1322, 0.3839, 0.0415], ["As", 0.3899, 0.1239, 0.0429], ["As", 0.1286, 0.8949, 0.0403], ["As", 0.3895, 0.6132, 0.0372], ["As", 0.6328, 0.3986, 0.0446], ["As", 0.8836, 0.1153, 0.0473], ["As", 0.629, 0.8887, 0.0523], ["As", 0.8958, 0.6245, 0.0424], ["Ga", 0.0053, 0.2465, 0.0094], ["In", 0.2357, 0.0545, 0.9837], ["Ga", 0.9991, 0.769, 0.0003], ["In", 0.3014, 0.4386, 0.9809], ["Ga", 0.5276, 0.2518, 0.0069], ["In", 0.7452, 0.0013, 0.9953], ["Ga", 0.5219, 0.7655, 0.0096], ["In", 0.7489, 0.5441, 0.987], ["O", 0.494, 0.011, 0.6012], ["Sc", 0.4974, 0.2556, 0.6488], ["O", 0.3168, 0.6747, 0.9308], ["O", 0.4697, 0.6521, 0.7164], ["Sc", 0.2235, 0.8103, 0.9155], ["O", 0.5297, 0.1563, 0.6994], ["O", 0.0762, 0.77, 0.9481], ["O", 0.6525, 0.2924, 0.6195], ["O", 0.3716, 0.9154, 0.6706], ["Sc", 0.6361, 0.9055, 0.6008], ["O", 0.709, 0.0228, 0.8355], ["O", 0.8588, 0.6135, 0.9362], ["O", 0.1016, 0.5432, 0.8626], ["O", 0.2531, 0.4325, 0.9174], ["Sc", 0.2899, 0.3738, 0.7725], ["O", 0.6983, 0.669, 0.8785], ["O", 0.6513, 0.1765, 0.98], ["Sc", 0.9823, 0.9155, 0.9308], ["O", 0.2298, 0.3251, 0.521], ["O", 0.4247, 0.0189, 0.5112], ["O", 0.4846, 0.4549, 0.5216], ["O", 0.1116, 0.1813, 0.9719], ["Sc", 0.5427, 0.1023, 0.5497], ["Sc", 0.6321, 0.7099, 0.7385], ["O", 0.6264, 0.6819, 0.9696], ["O", 0.7791, 0.6016, 0.7582], ["O", 0.9102, 0.0361, 0.5077], ["O", 0.3589, 0.094, 0.9344], ["O", 0.1803, 0.797, 0.7761], ["Sc", 0.2941, 0.5697, 0.8823], ["Sc", 0.3857, 0.5244, 0.5709], ["O", 0.6059, 0.7294, 0.6205], ["Sc", 0.6157, 0.3777, 0.5652], ["O", 0.9418, 0.2008, 0.8042], ["O", 0.2832, 0.4125, 0.5996], ["O", 0.5302, 0.8166, 0.8871], ["Sc", 0.7959, 0.2708, 0.6499], ["Sc", 0.2008, 0.198, 0.6965], ["Sc", 0.8511, 0.9586, 0.6943], ["O", 0.9082, 0.2921, 0.9657], ["O", 0.1642, 0.0365, 0.6693], ["O", 0.7815, 0.7975, 0.7152], ["O", 0.9142, 0.732, 0.6326], ["O", 0.5792, 0.8825, 0.7344], ["O", 0.4338, 0.3196, 0.9658], ["Sc", 0.9479, 0.522, 0.893], ["O", 0.2748, 0.2022, 0.7594], ["Sc", 0.7568, 0.7356, 0.6549], ["O", 0.2864, 0.8781, 0.5877], ["Sc", 0.5319, 0.577, 0.6569], ["Sc", 0.6788, 0.9581, 0.7793], ["O", 0.7603, 0.2693, 0.5297], ["O", 0.2323, 0.3782, 0.7123], ["O", 0.89, 0.1294, 0.675], ["Sc", 0.2499, 0.0727, 0.882], ["Sc", 0.0211, 0.1155, 0.6334], ["O", 0.3717, 0.1857, 0.8534], ["Sc", 0.293, 0.4601, 0.6586], ["O", 0.2166, 0.0358, 0.8199], ["O", 0.2038, 0.5639, 0.7653], ["Sc", 0.8482, 0.3068, 0.8368], ["O", 0.3365, 0.9197, 0.8793], ["O", 0.6993, 0.4295, 0.9393], ["Sc", 0.7657, 0.7647, 0.9264], ["Sc", 0.4893, 0.4346, 0.8253], ["O", 0.4748, 0.252, 0.5722], ["Sc", 0.3227, 0.6889, 0.7475], ["Sc", 0.3086, 0.7711, 0.6404], ["O", 0.1572, 0.7238, 0.6194], ["Sc", 0.6655, 0.6384, 0.5623], ["Sc", 0.1378, 0.4733, 0.5272], ["O", 0.1227, 0.5807, 0.4758], ["O", 0.1411, 0.3411, 0.8019], ["O", 0.028, 0.4571, 0.574], ["Sc", 0.8991, 0.2034, 0.7418], ["Sc", 0.9124, 0.7299, 0.7469], ["O", 0.4781, 0.5784, 0.8827], ["O", 0.5593, 0.3427, 0.8706], ["O", 0.6192, 0.6365, 0.4974], ["O", 0.9745, 0.6056, 0.7148], ["O", 0.3686, 0.6095, 0.6324], ["Sc", 0.1745, 0.9068, 0.7184], ["O", 0.9837, 0.3575, 0.8862], ["Sc", 0.1561, 0.3703, 0.863], ["Sc", 0.3236, 0.024, 0.6236], ["O", 0.2537, 0.5966, 0.5443], ["O", 0.1193, 0.5177, 0.6646], ["Sc", 0.6241, 0.173, 0.8406], ["Sc", 0.817, 0.4743, 0.7135], ["O", 0.2095, 0.7394, 0.858], ["Sc", 0.0862, 0.474, 0.7276], ["Sc", 0.3703, 0.1104, 0.7951], ["Sc", 0.2882, 0.8658, 0.818], ["O", 0.157, 0.075, 0.4858], ["O", 0.2436, 0.8281, 0.5063], ["O", 0.4502, 0.8461, 0.966], ["O", 0.6046, 0.1269, 0.4868], ["Sc", 0.1147, 0.6616, 0.8131], ["O", 0.9717, 0.4182, 0.4969], ["O", 0.8752, 0.8541, 0.977], ["O", 0.9477, 0.3796, 0.7383], ["O", 0.5644, 0.1095, 0.8967], ["O", 0.7528, 0.4928, 0.5582], ["O", 0.7479, 0.7891, 0.5626], ["O", 0.9073, 0.071, 0.9267], ["Sc", 0.2667, 0.982, 0.5282], ["O", 0.0049, 0.8563, 0.7096], ["O", 0.6083, 0.5536, 0.8176], ["O", 0.5473, 0.1014, 0.7841], ["O", 0.7387, 0.3081, 0.712], ["O", 0.5535, 0.5224, 0.5935], ["O", 0.7099, 0.2746, 0.7997], ["O", 0.3358, 0.1964, 0.6448], ["O", 0.0639, 0.151, 0.7369], ["O", 0.911, 0.2453, 0.5966], ["Sc", 0.4857, 0.7023, 0.9287], ["Sc", 0.8459, 0.1082, 0.5566], ["O", 0.3208, 0.453, 0.833], ["Sc", 0.0574, 0.6935, 0.6654], ["O", 0.8708, 0.4224, 0.6552], ["O", 0.4681, 0.3422, 0.7737], ["O", 0.4606, 0.4151, 0.6675], ["Sc", 0.7685, 0.0181, 0.8925], ["O", 0.405, 0.7405, 0.8015], ["O", 0.3426, 0.9655, 0.7571], ["O", 0.6751, 0.7768, 0.7988], ["Sc", 0.4677, 0.9885, 0.7142], ["Sc", 0.3018, 0.2565, 0.5754], ["Sc", 0.4492, 0.2318, 0.9079], ["O", 0.1502, 0.9758, 0.9251], ["O", 0.0217, 0.7793, 0.5445], ["O", 0.6956, 0.037, 0.5657], ["O", 0.7981, 0.0379, 0.7454], ["O", 0.2418, 0.1011, 0.5738], ["O", 0.1312, 0.1991, 0.8747], ["O", 0.8175, 0.4836, 0.8531], ["Sc", 0.7528, 0.27, 0.943], ["Sc", 0.7781, 0.6326, 0.8187], ["O", 0.9471, 0.6899, 0.8079], ["O", 0.9448, 0.0043, 0.5958], ["O", 0.1023, 0.2621, 0.6504], ["Sc", 0.0106, 0.2051, 0.9206], ["Sc", 0.0255, 0.4031, 0.6311], ["Sc", 0.5476, 0.7143, 0.8375], ["Sc", 0.6008, 0.2492, 0.7477], ["Sc", 0.178, 0.7495, 0.5579], ["Sc", 0.91, 0.8372, 0.58], ["O", 0.8623, 0.8683, 0.891], ["O", 0.7472, 0.9114, 0.6463], ["O", 0.6874, 0.5966, 0.685], ["O", 0.7735, 0.2143, 0.8826], ["Sc", 0.4893, 0.9611, 0.9186], ["O", 0.6789, 0.9365, 0.9382], ["Sc", 0.1114, 0.1727, 0.7968], ["Sc", 0.8827, 0.3885, 0.5479], ["Sc", 0.6553, 0.502, 0.885], ["O", 0.2228, 0.7532, 0.6971]]}, "structure_after_r2scan": {"lattice_angstrom": [[11.782, 0.0, 0.0], [0.0, 11.782, 0.0], [0.0, 0.0, 32.048]], "sites_fractional": [["Ga", 0.0128, 0.013, 0.4606], ["In", 0.2178, 0.2372, 0.4604], ["Ga", 0.0058, 0.5113, 0.4468], ["In", 0.2155, 0.7143, 0.4563], ["Ga", 0.5093, 0.0268, 0.4496], ["In", 0.7419, 0.2207, 0.4613], ["Ga", 0.5209, 0.525, 0.4708], ["In", 0.7411, 0.7591, 0.4756], ["As", 0.1119, 0.3689, 0.4075], ["As", 0.376, 0.1426, 0.4112], ["As", 0.1058, 0.868, 0.4134], ["As", 0.3919, 0.6252, 0.419], ["As", 0.6164, 0.3769, 0.4223], ["As", 0.8923, 0.1283, 0.4128], ["As", 0.6192, 0.8736, 0.4173], ["As", 0.8729, 0.6446, 0.4171], ["Ga", 0.9969, 0.2476, 0.3642], ["In", 0.247, 0.997, 0.3691], ["Ga", 0.9951, 0.7502, 0.3667], ["In", 0.2576, 0.5019, 0.3692], ["Ga", 0.5036, 0.2591, 0.3688], ["In", 0.7524, 0.9992, 0.3691], ["Ga", 0.5019, 0.7497, 0.3696], ["In", 0.7475, 0.5005, 0.3716], ["As", 0.1151, 0.125, 0.3217], ["As", 0.385, 0.375, 0.3217], ["As", 0.1151, 0.625, 0.3217], ["As", 0.385, 0.875, 0.3217], ["As", 0.6151, 0.125, 0.3217], ["As", 0.885, 0.375, 0.3217], ["As", 0.6151, 0.625, 0.3217], ["As", 0.885, 0.875, 0.3217], ["Ga", 0.0, 0.0, 0.2757], ["In", 0.25, 0.25, 0.2757], ["Ga", 0.0, 0.5, 0.2757], ["In", 0.25, 0.75, 0.2757], ["Ga", 0.5, 0.0, 0.2757], ["In", 0.75, 0.25, 0.2757], ["Ga", 0.5, 0.5, 0.2757], ["In", 0.75, 0.75, 0.2757], ["As", 0.1151, 0.375, 0.2298], ["As", 0.385, 0.125, 0.2298], ["As", 0.1151, 0.875, 0.2298], ["As", 0.385, 0.625, 0.2298], ["As", 0.6151, 0.375, 0.2298], ["As", 0.885, 0.125, 0.2298], ["As", 0.6151, 0.875, 0.2298], ["As", 0.885, 0.625, 0.2298], ["Ga", 0.0, 0.25, 0.1838], ["In", 0.25, 0.0, 0.1838], ["Ga", 0.0, 0.75, 0.1838], ["In", 0.25, 0.5, 0.1838], ["Ga", 0.5, 0.25, 0.1838], ["In", 0.75, 0.0, 0.1838], ["Ga", 0.5, 0.75, 0.1838], ["In", 0.75, 0.5, 0.1838], ["As", 0.1151, 0.125, 0.1379], ["As", 0.385, 0.375, 0.1379], ["As", 0.1151, 0.625, 0.1379], ["As", 0.385, 0.875, 0.1379], ["As", 0.6151, 0.125, 0.1379], ["As", 0.885, 0.375, 0.1379], ["As", 0.6151, 0.625, 0.1379], ["As", 0.885, 0.875, 0.1379], ["Ga", 0.0034, 0.9957, 0.0922], ["In", 0.2535, 0.2476, 0.091], ["Ga", 0.004, 0.4993, 0.0914], ["In", 0.2526, 0.7452, 0.087], ["Ga", 0.4948, 0.0021, 0.0938], ["In", 0.75, 0.2508, 0.091], ["Ga", 0.4985, 0.5004, 0.0909], ["In", 0.758, 0.7426, 0.0925], ["As", 0.124, 0.3782, 0.0426], ["As", 0.3821, 0.1154, 0.0443], ["As", 0.1187, 0.8834, 0.0414], ["As", 0.3791, 0.6015, 0.0387], ["As", 0.624, 0.3884, 0.0452], ["As", 0.874, 0.1059, 0.0483], ["As", 0.6201, 0.88, 0.0527], ["As", 0.883, 0.6121, 0.0435], ["Ga", 0.9969, 0.2377, 0.0121], ["In", 0.2208, 0.0379, 0.9892], ["Ga", 0.98, 0.758, 0.0033], ["In", 0.2822, 0.4202, 0.9816], ["Ga", 0.517, 0.2414, 0.0079], ["In", 0.7359, 0.9866, 0.9957], ["Ga", 0.5107, 0.7511, 0.0121], ["In", 0.7307, 0.5274, 0.9887], ["O", 0.5008, 0.9712, 0.5865], ["Sc", 0.4757, 0.2216, 0.6572], ["O", 0.2877, 0.6526, 0.9341], ["O", 0.4371, 0.6203, 0.7217], ["Sc", 0.195, 0.7893, 0.9189], ["O", 0.492, 0.1209, 0.7064], ["O", 0.0503, 0.754, 0.9507], ["O", 0.6208, 0.2479, 0.6225], ["O", 0.3646, 0.8918, 0.6672], ["Sc", 0.6416, 0.8775, 0.5883], ["O", 0.6763, 0.9949, 0.8395], ["O", 0.8352, 0.5974, 0.9383], ["O", 0.0635, 0.518, 0.8662], ["O", 0.2241, 0.4116, 0.9194], ["Sc", 0.2536, 0.3467, 0.7757], ["O", 0.672, 0.6415, 0.8794], ["O", 0.6388, 0.1622, 0.9814], ["Sc", 0.9551, 0.8971, 0.9325], ["O", 0.2218, 0.3118, 0.5193], ["O", 0.4328, 0.9939, 0.499], ["O", 0.4869, 0.4958, 0.5279], ["O", 0.1004, 0.1655, 0.975], ["Sc", 0.5475, 0.0788, 0.5382], ["Sc", 0.6011, 0.6828, 0.7389], ["O", 0.6068, 0.663, 0.9712], ["O", 0.7428, 0.5685, 0.758], ["O", 0.9215, 0.9993, 0.505], ["O", 0.3363, 0.068, 0.9384], ["O", 0.1441, 0.7682, 0.7815], ["Sc", 0.2637, 0.5504, 0.885], ["Sc", 0.3635, 0.5068, 0.5783], ["O", 0.6082, 0.7056, 0.6033], ["Sc", 0.5895, 0.352, 0.5733], ["O", 0.9083, 0.1646, 0.8113], ["O", 0.2812, 0.3715, 0.6003], ["O", 0.5045, 0.7863, 0.8908], ["Sc", 0.7674, 0.2267, 0.6529], ["Sc", 0.151, 0.1585, 0.7079], ["Sc", 0.8086, 0.9228, 0.6973], ["O", 0.9009, 0.281, 0.9679], ["O", 0.1219, 0.0019, 0.6827], ["O", 0.7447, 0.7609, 0.7124], ["O", 0.8783, 0.6821, 0.6258], ["O", 0.5503, 0.8538, 0.7366], ["O", 0.418, 0.3045, 0.9669], ["Sc", 0.9141, 0.4913, 0.8974], ["O", 0.2384, 0.1731, 0.7655], ["Sc", 0.7234, 0.6993, 0.6503], ["O", 0.297, 0.8211, 0.5924], ["Sc", 0.4885, 0.5222, 0.6681], ["Sc", 0.6419, 0.9292, 0.7841], ["O", 0.799, 0.2347, 0.5233], ["O", 0.19, 0.3433, 0.7163], ["O", 0.8575, 0.0901, 0.6805], ["Sc", 0.2266, 0.0474, 0.8859], ["Sc", 0.9925, 0.0717, 0.6402], ["O", 0.3527, 0.1545, 0.8571], ["Sc", 0.2519, 0.4122, 0.6594], ["O", 0.1868, 0.0075, 0.8248], ["O", 0.1637, 0.5347, 0.7672], ["Sc", 0.8194, 0.2799, 0.8408], ["O", 0.31, 0.8924, 0.8827], ["O", 0.6894, 0.4077, 0.9399], ["Sc", 0.7356, 0.7429, 0.9267], ["Sc", 0.4535, 0.4077, 0.8298], ["O", 0.4744, 0.2325, 0.5529], ["Sc", 0.2867, 0.6596, 0.7521], ["Sc", 0.2846, 0.7417, 0.6473], ["O", 0.1272, 0.7139, 0.6239], ["Sc", 0.6267, 0.5998, 0.5531], ["Sc", 0.1228, 0.4548, 0.5268], ["O", 0.1314, 0.5681, 0.475], ["O", 0.1061, 0.315, 0.8055], ["O", 0.0087, 0.4097, 0.5727], ["Sc", 0.8566, 0.1671, 0.75], ["Sc", 0.8759, 0.694, 0.7452], ["O", 0.4485, 0.5519, 0.8864], ["O", 0.531, 0.316, 0.8734], ["O", 0.6274, 0.6288, 0.4902], ["O", 0.9403, 0.5717, 0.7119], ["O", 0.3336, 0.5692, 0.6405], ["Sc", 0.1226, 0.8701, 0.7252], ["O", 0.9529, 0.3262, 0.8883], ["Sc", 0.1257, 0.3503, 0.8661], ["Sc", 0.3478, 0.9766, 0.611], ["O", 0.2274, 0.5722, 0.5523], ["O", 0.0834, 0.4708, 0.6617], ["Sc", 0.5925, 0.1461, 0.8439], ["Sc", 0.7805, 0.4371, 0.714], ["O", 0.1765, 0.7118, 0.8622], ["Sc", 0.0469, 0.4406, 0.7287], ["Sc", 0.3395, 0.0804, 0.7989], ["Sc", 0.2567, 0.8372, 0.8223], ["O", 0.1549, 0.0744, 0.476], ["O", 0.2334, 0.8139, 0.5084], ["O", 0.4282, 0.8233, 0.9691], ["O", 0.6137, 0.1123, 0.4792], ["Sc", 0.078, 0.6329, 0.8164], ["O", 0.9606, 0.4308, 0.4932], ["O", 0.8553, 0.842, 0.9806], ["O", 0.9071, 0.3485, 0.7428], ["O", 0.5421, 0.0818, 0.9009], ["O", 0.7206, 0.4584, 0.5565], ["O", 0.7472, 0.7733, 0.542], ["O", 0.8748, 0.0568, 0.9332], ["Sc", 0.267, 0.976, 0.5093], ["O", 0.9571, 0.8323, 0.7162], ["O", 0.577, 0.5215, 0.8211], ["O", 0.5166, 0.0725, 0.7891], ["O", 0.6968, 0.2759, 0.7129], ["O", 0.5236, 0.4772, 0.6058], ["O", 0.6851, 0.24, 0.8006], ["O", 0.3492, 0.1518, 0.6293], ["O", 0.0223, 0.1239, 0.7453], ["O", 0.8936, 0.1988, 0.6058], ["Sc", 0.457, 0.6753, 0.9335], ["Sc", 0.8554, 0.0795, 0.5528], ["O", 0.2846, 0.4308, 0.8354], ["Sc", 0.0177, 0.634, 0.6564], ["O", 0.8429, 0.3785, 0.6577], ["O", 0.4339, 0.3121, 0.7788], ["O", 0.4171, 0.3711, 0.6794], ["Sc", 0.7369, 0.9997, 0.8962], ["O", 0.3708, 0.7096, 0.8065], ["O", 0.3145, 0.9332, 0.763], ["O", 0.6423, 0.7446, 0.8002], ["Sc", 0.4325, 0.9557, 0.7175], ["Sc", 0.3082, 0.2222, 0.5696], ["Sc", 0.4284, 0.2039, 0.9124], ["O", 0.1183, 0.9596, 0.9253], ["O", 0.0132, 0.7396, 0.5438], ["O", 0.7013, 0.0175, 0.5577], ["O", 0.7588, 0.0068, 0.7495], ["O", 0.2614, 0.0592, 0.5619], ["O", 0.1092, 0.1769, 0.8767], ["O", 0.7882, 0.4558, 0.8552], ["Sc", 0.7449, 0.2491, 0.9456], ["Sc", 0.7461, 0.6002, 0.8191], ["O", 0.9126, 0.6575, 0.8063], ["O", 0.9401, 0.9667, 0.5955], ["O", 0.0867, 0.2189, 0.6531], ["Sc", 0.9951, 0.1794, 0.9251], ["Sc", 0.9903, 0.3418, 0.6283], ["Sc", 0.5175, 0.6841, 0.8409], ["Sc", 0.5662, 0.2193, 0.7528], ["Sc", 0.1716, 0.7327, 0.5607], ["Sc", 0.9005, 0.8023, 0.5762], ["O", 0.8339, 0.8517, 0.8933], ["O", 0.7318, 0.8748, 0.6411], ["O", 0.6481, 0.5673, 0.6841], ["O", 0.7406, 0.1901, 0.8848], ["Sc", 0.4668, 0.9326, 0.9219], ["O", 0.6533, 0.9121, 0.9413], ["Sc", 0.0781, 0.1454, 0.8055], ["Sc", 0.8661, 0.3827, 0.5393], ["Sc", 0.6269, 0.4736, 0.8872], ["O", 0.2006, 0.7323, 0.7036]]}, "definitions": "The barrier for holes is the channel's valence edge less the insulator's, and that for electrons is the insulator's conduction edge less the channel's. By our own rule, the glass's valence edge passes over one filled level for every 20 anions, which in oxides usually puts it 0.2 to 0.7 eV under the highest, and with nitrogen can put it further. Its conduction edge passes over up to as many empty levels that are spread over fewer than ten atoms.", "run_times": ["r²SCAN and HSE06 on the channel's crystal in our DFT code (8 atoms): 279 s on 16 vCPUs (AMD EPYC).", "melt, quench and vibrations of the glass with PET-MAD, 6 runs (105 atoms): 959 to 2,937 s each on 4 vCPUs (AMD EPYC, Intel Xeon).", "r²SCAN relaxation of the glass in our DFT code, 6 runs (105 atoms): 75 to 466 s each on 16 vCPUs (AMD EPYC, Intel Xeon).", "levels of the glass in our DFT code, once with HSE06 and twice with dielectric-dependent PBE0, 6 runs (105 atoms): 253 to 497 s each on 16 vCPUs (AMD EPYC).", "melt and quench of the insulator on the channel with PET-MAD, 10 runs (245 atoms): 587 to 1,402 s each on 16 vCPUs (AMD EPYC, Intel Xeon).", "r²SCAN relaxation of the stack in our DFT code, 10 runs (245 atoms): 255 to 1,276 s each on 16 vCPUs (AMD EPYC, Intel Xeon)."]}